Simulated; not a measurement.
{"formula": "YMn6Ge6", "space_group": "P6/mmm", "property": "surface energy and work function", "of": {"face": "(1 0 -1 0)", "terminations": ["2 Ge, with 4 Mn at 0.75 Å beneath it as cut", "YMn2Ge2, with 2 Ge at 1.50 Å beneath it as cut"]}, "method": {"name": "r²SCAN on a slab", "program": "dft", "known_error": "In our r²SCAN tests on four faces of Fe and Ni, work functions were 0.25 to 1.0 eV too low, and Fe's mean surface energy matched measurement; other magnets' are untested."}, "notes": ["The slab was started in the crystal's magnetic order, and no other was tried at the face.", "The surface stress is rough: in our test on one face of a metal, it went from 0.8 to 1.9 N/m with the mesh and the thickness.", "The moments are sizes, for each element's outermost atoms, however deep those lie. Each is within a sphere whose radius is about 0.4 of its atom's shortest bond, so a change in that bond at the face changes the value by that alone.", "The cut breaks 19.0 Mn–Ge (2.52 to 2.70 Å), 9.5 Mn–Mn (2.59 Å), 9.5 Y–Mn (3.30 Å) and 7.1 Y–Ge (2.99 Å) bonds per nm², for the two new faces together.", "The slab's two sides differ, so its energy and stress are their means, and any pair of numbers is in the order of the terminations.", "The slab is bare and stoichiometric. A learned potential (PET-OMat) chose its cut and starting positions, from which r²SCAN relaxed it, with its middle held. A reconstruction may have been missed, and no other thickness was tried.", "The remaining notes are on the crystal's structure and ground state.", "r²SCAN can give a metal moments that are too large, or that the real one lacks, and can choose the wrong order."], "structure": {"cell": {"a": 5.183, "c": 8.145}, "sites": [["Y", "1a", 0, 0, 0], ["Mn", "6i", 0.5, 0, 0.2517], ["Ge", "2c", "1/3", "2/3", 0], ["Ge", "2d", "1/3", "2/3", 0.5], ["Ge", "2e", 0, 0, 0.3448]], "relaxed_in": "r²SCAN", "starting_structure": "a calculated one from the Materials Project", "slab": {"atoms": 78, "thickness_A": 13.5, "surface_cell": {"a": 5.18, "b": 16.29, "gamma": 90.0}}}, "values": {"mean_surface_energy_J_per_m2": 1.35, "work_function_eV": [4.58, 3.99], "mean_tensile_surface_stress_averaged_over_directions_N_per_m": 0.1, "outer_atoms_move_out_from_slab_middle_A": [{"Ge": {"least": 0.01, "greatest": 0.12}}, {"Y": 0.07, "Mn": 0.14, "Ge": -0.02}], "moment_within_spheres_of_topmost_atoms_μB": [{"Mn": 3.2}, {"Mn": 3.96}], "their_moment_within_spheres_in_the_crystal_μB": [{"Mn": 2.46}, {"Mn": 2.46}]}, "ground_state": {"method": "r²SCAN", "program": "dft", "energy_above_hull_meV_per_atom": 36, "magnetic_order": "antiferromagnetic"}, "run_times": {"this_property": ["The learned potential PET-OMat, first guess at the structure, which DFT may not use (26 atoms): 12 s on 4 vCPUs (AMD EPYC).", "The learned potential PET-OMat, screening and relaxations of candidate slabs, 3 runs (at most 96 atoms): from 53 s (1 face) to 2.8 min (5 faces) on 16 vCPUs, summing to 4.6 min.", "r²SCAN relaxation in a fixed cell, 5 runs (spin-polarised, cell with vacuum): from 41 s (26 atoms, 49 k-points, 4 steps) to 6.7 min (78 atoms, 14 k-points, 6 steps) on 16 vCPUs, summing to 19 min.", "r²SCAN single point, 9 runs (spin-polarised): from 36 s (26 atoms, 121 k-points, cell with vacuum) to 4.1 min (52 atoms, 308 k-points) on 16 vCPUs, summing to 24 min.", "Together these used 13 vCPU-hours.", "These runs were for 5 cuts of its faces together."]}}